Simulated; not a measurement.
{"formula": "HfNbO4", "space_group": "Cmmm", "property": "band gap and magnetic moments under pressure", "method": {"name": "r²SCAN, from cells of slightly less and more volume with the shape and atoms relaxed, at 0 K", "program": "dft", "known_error": "In our tests of r²SCAN on nine mostly stiff crystals without moments, the gap's dE/d ln V was on average 1.0 eV from the measured one and its dE/dP 7 meV per GPa, though a soft crystal's error per GPa can be many times that, and those tests say nothing of a magnet's slopes."}, "notes": ["The slopes leave out spin–orbit coupling, which can change them.", "The remaining notes are on the crystal's structure and ground state.", "r²SCAN can choose the wrong magnetic order, or give one to a crystal that really has none."], "caution": "Some of these results are doubtful; see the notes after them.", "values": {"gap_slope_with_pressure_meV_per_GPa": -4.7, "gap_slope_with_log_volume_eV": 1.07, "least_direct_gap_slope_with_log_volume_eV": -0.03, "log_moment_slope_with_log_volume": 0.37, "hydrostatic_bulk_modulus_GPa": 227}, "structure": {"cell": {"a": 6.782, "b": 6.834, "c": 3.181}, "sites": [["Hf", "2a", 0, 0, 0], ["Nb", "2c", 0.5, 0, 0.5], ["O", "4h", 0.1982, 0, 0.5], ["O", "4i", 0, 0.3057, 0]], "relaxed_in": "r²SCAN", "starting_structure": "a calculated one from the Alexandria database"}, "ground_state": {"method": "r²SCAN", "program": "dft", "energy_above_hull_meV_per_atom": 97, "band_gap_eV": 0.26, "band_gap_with_spin_orbit_eV": 0.27, "magnetic_order": "antiferromagnetic"}, "notes_on_the_results": {"notes": ["With 1% less and more volume (steps of 0.01 in ln V), and the shape and atoms relaxed, in the same magnetic order, the pressure changes by +2.32 and −2.23 GPa, which is a bulk modulus of 227 GPa. Each 1% of volume changes a by 0.39%, b by 0.41% and c by 0.20%.", "The r²SCAN gap changes by −10 meV when squeezed and by +11 meV when stretched, so dE/d ln V is 1.07 eV and dE/dP is −4.7 meV per GPa.", "The least direct gap changes by +1 meV when squeezed and by 0 meV when stretched, so its dE/d ln V is −0.03 eV and its dE/dP is 0.1 meV per GPa.", "The integral of the spin density's size, which is 0.16 μB per atom, changes by −0.37% when squeezed and by +0.37% when stretched, so d ln m/d ln V is 0.37.", "A slope of under 1 eV in the volume is within the method's error, so even its sign is unsure.", "The remaining notes are on the crystal's structure and ground state.", "Another structure of this formula, one from the Materials Project in space group C2/c, lies 6 meV per atom below the crystal.", "In its magnetic order, a distortion strains the crystal by up to 0.8% and shifts atoms by up to 0.05 Å, which is averaged out in the structure that is given.", "Without a U, the gap in r²SCAN of a compound with moments on an open d shell can be several times too narrow."]}, "run_times": {"this_property": ["r²SCAN relaxation in a fixed cell, 9 runs (12 atoms, 252 k-points, spin-polarised): from 13 s (1 step) to 27 s (4 steps) on 16 vCPUs, summing to 3.0 min.", "r²SCAN single point with band energies, 3 runs (12 atoms, 252 k-points, spin-polarised): from 17 s (bands at 250 k-points) to 50 s (bands at 248 k-points) on 16 vCPUs, summing to 87 s.", "Together these used 70 vCPU-minutes."]}}